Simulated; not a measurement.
{"formula": "C3H5KO4", "space_group": "P2_1/c", "property": "relaxed structure and formation energy", "method": {"name": "r²SCAN+rVV10", "program": "dft", "known_error": "On molecular and organic crystals with hydrogen in our tests, none with a Hubbard U, it put 14 formation energies 0.1 eV per atom below their measured enthalpies, and made volumes 5% too small, on average. Its competing phases and elements may have used one too. Put on one zero, their energies agreed within 0.13 meV per atom in nine of ten, but about one magnetic run in fifty ended in another state."}, "notes": ["The hull is built from a list of measured and predicted phases of these elements, in the same method. Most of those were relaxed by a learned potential and then loosely by DFT, which in a few left the potential's cell as it was.", "The formation energy leaves out zero-point energy, which matters with so much hydrogen.", "An organic compound can lie far above the hull and still keep, since its bonds change only over high barriers.", "The groups are judged by their atoms' distances, and leave out bonds to metals.", "A label such as H1 counts that element's sites, in the structure's order.", "The formation energy is relative to bcc K, H₂ molecules, graphite and O₂ molecules.", "Our list of phases has no other structure of this formula, so none was compared.", "The gap in r²SCAN+rVV10 is typically 20 to 30% too narrow, by our tests."], "caution": "Some of these results are doubtful; see the notes after them.", "values": {"formation_energy_eV_per_atom": -0.932, "energy_above_hull_meV_per_atom": 143, "cohesive_energy_eV_per_atom": 4.56, "band_gap_eV": 5.62, "gap_is_direct": false, "least_direct_gap_eV": 5.68, "density_g_per_cm3": 1.91, "volume_Å3_per_atom": 9.66, "magnetic_order": "none", "covalent_groups_of_non_metals_per_formula_unit": {"C3H5O4": 1}, "dimensions_of_bonding": 3, "is_polar": false, "nearest_neighbours_Å": {"H–O": 0.98, "H–C": 1.09, "C–O": 1.25, "K–O": 2.67}, "neighbours": {"K": "8 O (7 at 2.67 to 2.91 and 1 at 3.37 Å) [1 more O at 3.71 Å]", "H1": "1 O at 1.01 Å, facing 1 O at 1.58 Å (O–H···O 176°)", "H2, H4 and H5": "1 C at 1.09 to 1.10 Å", "H3": "1 O at 0.98 Å, facing 1 O at 1.79 Å (O–H···O 179°)", "C1": "2 H at 1.09 and 1.10 Å (109° apart), 1 O at 1.43 Å and 1 C at 1.52 Å (O–C–C 113°)", "C2": "2 O at 1.25 and 1.27 Å (126° apart) and 1 C at 1.53 Å", "C3": "1 H at 1.10 Å, 1 O at 1.42 Å and 2 C at 1.52 and 1.53 Å", "O1": "1 H at 1.01 Å, 1 C at 1.43 Å and 2 K at 2.91 and 3.37 Å", "O2": "1 C at 1.27 Å and 1 K at 2.71 Å", "O3": "1 C at 1.25 Å and 3 K (1 at 2.67, 1 at 2.68 and 1 at 2.87 Å)", "O4": "1 H at 0.98 Å, 1 C at 1.42 Å and 2 K at 2.73 and 2.91 Å"}, "shortest_distances_of_other_pairs_Å": {"K–C": 3.39, "K–K": 3.57}, "lowest_mixture_of_other_formulas": [{"formula": "H2O", "space_group": "R-3", "share_of_atoms": 0.404, "formation_energy_eV_per_atom": -1.067, "structure_is_from": "the Materials Project"}, {"formula": "K4(CO3)2·3H2O", "space_group": "C2/c", "share_of_atoms": 0.404, "formation_energy_eV_per_atom": -1.595, "structure_is_from": "the Materials Project"}, {"formula": "C", "share_of_atoms": 0.192}], "energy_above_that_mixture_meV_per_atom": 143}, "structure": {"cell": {"a": 4.683, "b": 10.43, "c": 10.642, "beta": 105.01}, "sites": [["K", "4e", 0.2084, 0.0076, 0.3542], ["H", "4e", 0.0549, 0.2315, 0.7767], ["H", "4e", 0.1814, 0.04, 0.9742], ["H", "4e", 0.2641, 0.7415, 0.0785], ["H", "4e", 0.376, 0.079, 0.856], ["H", "4e", 0.3699, 0.6461, 0.4156], ["C", "4e", 0.2538, 0.1187, 0.9223], ["C", "4e", 0.2847, 0.2311, 0.6072], ["C", "4e", 0.4591, 0.2057, 0.0209], ["O", "4e", 0.0033, 0.6836, 0.6512], ["O", "4e", 0.1657, 0.1919, 0.1704], ["O", "4e", 0.2693, 0.1114, 0.6097], ["O", "4e", 0.4075, 0.6987, 0.0397]], "relaxed_in": "r²SCAN+rVV10", "before_relaxation": {"source": "a measured one from the Crystallography Open Database", "space_group": "P2_1/c", "cell": {"a": 4.79, "b": 10.506, "c": 10.851, "beta": 103.69}, "sites": [["K", "4e", 0.2163, 0.0051, 0.3531], ["H", "4e", 0.058, 0.235, 0.79], ["H", "4e", 0.184, 0.053, 0.9666], ["H", "4e", 0.295, 0.726, 0.07], ["H", "4e", 0.346, 0.078, 0.866], ["H", "4e", 0.405, 0.6542, 0.4261], ["C", "4e", 0.2472, 0.1212, 0.9251], ["C", "4e", 0.2745, 0.2306, 0.607], ["C", "4e", 0.4449, 0.2065, 0.0205], ["O", "4e", 0.0012, 0.6866, 0.6456], ["O", "4e", 0.1595, 0.1932, 0.1703], ["O", "4e", 0.2601, 0.1116, 0.6099], ["O", "4e", 0.4226, 0.6979, 0.0392]]}}, "measured": ["Measured at 290 K: a = 4.790 Å, b = 10.506 Å, c = 10.851 Å and β = 103.69° (Popek and Lis, Acta Crystallographica C, 1996; COD 2005582). The relaxed volume is 5.4% smaller. In the measured cell, the relaxed fractional coordinates put every atom but H within 0.08 Å of its measured place, and every H within 0.26 Å. A measured place of H is often rough, above all where it was found with X-rays, which hardly see H and put it too near the atom that it is bonded to."], "notes_on_the_results": {"notes": ["DFT reaches this structure both by itself and after a learned potential has taken the relaxation's first steps. No distortion of lower symmetry was looked for, except any that an order of spins or orbitals brings, so the crystal may be unstable against one.", "Its volume ends 5% smaller than in the measured structure from which it began.", "No moments survive from a start with parallel spins.", "The band gap is indirect, from a point near k = (0.14, 0, 0) to a point near k = (0.49, 0.31, −0.04). The least direct gap lies at a point near k = (0.48, 0.3, −0.01). Here k is in the reciprocal axes of the conventional cell."]}, "run_times": {"relaxation_and_ground_state": ["The learned potential PET-MAD, first guess at the structure, which DFT may not use (52 atoms): 23 s on 4 vCPUs (AMD EPYC).", "r²SCAN+rVV10 single point, 3 runs (52 atoms): from 11 s (20 k-points, spin-polarised) to 17 s (84 k-points) on 16 vCPUs (AMD EPYC), summing to 40 s.", "r²SCAN+rVV10 relaxation, 2 runs (52 atoms): 23 s (12 k-points, 12 steps) and 30 s (20 k-points, 11 steps) on 16 vCPUs (AMD EPYC).", "r²SCAN+rVV10 single point with band energies, 3 runs (52 atoms, 20 k-points): from 14 s (bands at 22 k-points) to 17 s (bands at 74 k-points) on 16 vCPUs (AMD EPYC), summing to 45 s.", "Together these used 38 vCPU-minutes."]}}